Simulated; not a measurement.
{"formula": "AgSn2TeSe2", "space_group": "Cmc2_1", "property": "Bader charges", "method": {"name": "r²SCAN+rVV10, with Bader's analysis of the density", "program": "our DFT code", "known_error": "In our tests on over 100 crystals, our DFT code's and VASP's mean charges of an element differed by 0.01 e in the median, and by about 0.3 e at most, in perchlorates, where our DFT code's match a calculation with all the electrons."}, "notes": ["A Bader charge is not an oxidation state: in a salt it's usually smaller, and in an alloy it also counts how the atoms share the space.", "Our own script averages the atoms' charges, and gives any maximum of the density on a bond between two like atoms of a non-metal or metalloid to those atoms.", "Electrons between the atoms, as in an electride, count as an atom's unless the density has a maximum there.", "The values leave out spin–orbit coupling."], "values": {"mean_charges_e": {"Ag": 0.24, "Sn": 0.87, "Te": -0.48, "Se": -0.75}, "mean_basin_volumes_Å3": {"Ag": 23.6, "Sn": 25.3, "Te": 34.8, "Se": 30.3}}, "structure": {"cell": {"a": 12.301, "b": 6.985, "c": 7.888}, "sites": [["Ag", "4a", 0, 0.2119, 0], ["Sn", "8b", 0.1623, 0.2895, 0.4591], ["Te", "4a", 0, 0.4285, 0.7066], ["Se", "8b", 0.1749, 0.0454, 0.128]], "relaxed_in": "r²SCAN+rVV10", "starting_structure": "a calculated one from the Alexandria database"}, "ground_state": {"method": "r²SCAN+rVV10", "program": "our DFT code", "energy_above_hull_meV_per_atom": 116, "magnetic_order": "none"}, "run_times": {"this_property": ["Our DFT code, r²SCAN+rVV10 single point with Bader charges (12 atoms, 300 k-points): 31 s on 16 vCPUs (AMD EPYC)."]}}